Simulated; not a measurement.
{"formula": "GeO2", "space_group": "P4_2/mnm", "property": "point defect", "of": {"defect": "Ge vacancy"}, "method": {"name": "HSE06 supercell at one k-point, with the atoms held where r²SCAN left them after a search in PBEsol, and corrected for its size, with a higher spin's energy counted from its closed shell's by a second code", "program": "VASP 6.6.1, with our DFT code for the band gap and the permittivities, our DFT code for the energy of a higher spin against its closed shell, and pydefect 0.10.1 for the correction", "known_error": "This sort of defect wasn't checked systematically, but donors' levels deeper than 0.1 eV were 0.3 eV from measured ones on average, and anion vacancies' 0.5 eV; it binds localised holes less deeply than our study in r²SCAN, by up to 2 eV in the widest gaps. None of those checks against measurement had a state whose energy was counted from its closed shell's by a second code, as one is here."}, "notes": ["Charges from +2 to −4 were calculated, in a supercell of 96 atoms whose images lie 10.5 Å apart. There, at one mean-value k-point, away from Γ, VASP relaxed 57 defect structures with PBEsol, and then, with r²SCAN, the best at each charge that the defect held. A relaxation stops, often at its first step in the second functional, once it is predicted to gain under 4 meV more in the first or 8 meV in the second, and that gain is counted. One that runs out of steps may have up to 50 meV left. The size correction (after Kumagai and Oba) uses a static permittivity of 10.4 to 14.1 by axis.", "The remaining notes are on the crystal's structure and ground state.", "The gap in r²SCAN is typically 20 to 30% too narrow, by our tests."], "caution": "Some of these results are doubtful; see the notes after them.", "structure": {"cell": {"a": 4.411, "c": 2.87}, "sites": [["Ge", "2a", 0, 0, 0], ["O", "4f", 0.306, 0.306, 0]], "relaxed_in": "r²SCAN", "starting_structure": "a calculated one from the Materials Project"}, "values": {"host_band_gap_eV": 3.73, "stable_charges": [2, 1, 0, -3, -4], "transition_levels": [{"charges": "+2/+1", "above_valence_band_eV": 0.21, "below_conduction_band_eV": 3.52}, {"charges": "+1/0", "above_valence_band_eV": 0.72, "below_conduction_band_eV": 3.01}, {"charges": "0/-3", "above_valence_band_eV": 1.91, "below_conduction_band_eV": 1.82}, {"charges": "-3/-4", "above_valence_band_eV": 2.18, "below_conduction_band_eV": 1.55}]}, "ground_state": {"method": "r²SCAN", "program": "our DFT code", "energy_above_hull_meV_per_atom": 0, "magnetic_order": "none"}, "notes_on_the_results": {"notes": ["VASP then ran HSE06 on eight of the defect's structures and on the perfect cell, with the atoms held. Those are the states that were stable in r²SCAN or might become so, and the hybrid hasn't tested any other charge. The valence-band top is the perfect cell's highest level, moved by r²SCAN's step from its k-point to the true top, and the gap of 3.7 eV is HSE06's by our DFT code.", "As the Fermi level rises through the gap, the defect's charge goes from +2 to +1, then 0, then −3, then −4. (+2/+1) lies 0.21 eV above the valence-band top and 3.52 eV below the conduction-band bottom. (+1/0) lies 0.72 eV above the valence-band top and 3.01 eV below the conduction-band bottom. (0/−3) lies 1.91 eV above the valence-band top and 1.82 eV below the conduction-band bottom. It takes more than one electron at once (negative U), and there the charge −1 lies 0.96 eV higher and −2 lies 0.63 eV higher. (−3/−4) lies 2.18 eV above the valence-band top and 1.55 eV below the conduction-band bottom.", "At a charge of −4, its 6 nearest O (at first 1.88 to 1.91 Å away) move about 0.1 Å outwards. At a charge of −3, with one unpaired electron and 79% of the atoms' spin on one O, its 6 nearest O (at first 1.88 to 1.91 Å away) move about 0.1 Å outwards. At a charge of 0, one O atom nearby moves 1.7 Å, into the empty site, and then has 2 O at 1.41 to 1.54 Å. At a charge of +1, with one unpaired electron and 75% of the atoms' spin on two O, one O atom nearby moves 1.7 Å, into the empty site, and then has 2 O at 1.41 to 1.52 Å. At a charge of +2, with two unpaired electrons and 63% of the atoms' spin on three O, one O atom nearby moves 1.5 Å towards the site, and then has 2 O at 1.38 Å.", "Where a closed shell's last filled and first empty orbitals lay close in energy and were at least partly localised, our DFT code relaxed it in r²SCAN both without spin and as a triplet. For the charge of +2, where they lay 0.19 eV apart, the triplet was then relaxed in VASP too, and there it lies 0.19 eV lower than the closed shell, and so takes its place. Our DFT code then ran HSE06 on both spins, each held at its own structure in r²SCAN. The higher spin's energy is VASP's for the closed shell plus our DFT code's difference, and its atoms' spins are our DFT code's, by Hirshfeld's partition. In HSE06 the triplet at +2 is 1.10 eV lower than the closed shell, and takes its place. No state with opposed spins and no net moment was sought.", "At a charge of +2, HSE06 leaves a force of 1.8 eV/Å, net of any in the perfect cell, on an atom, so that state might gain up to some tenths of an eV by relaxing. With self-interaction taken out, the study in r²SCAN traps a hole 2.56 eV from the valence-band top, at a charge of −3. Methods can differ by half an eV or more on such a carrier, even on one structure.", "At a charge of −2 or above, the vacancy's holes can bond the anions around it in many ways. So further starting structures brought those anions together, or moved one towards the empty site. The most promising new structures, if any, were also relaxed in r²SCAN, and count where it finds them clearly lower. A still lower one isn't ruled out. That near the valence-band top, and at so high a charge, (+2/+1) may not lie in the gap at all, given the error of the correction for the cell's size.", "Each charge's spin was chosen at a k-point that splits degenerate levels, and in PBEsol unless another came close there or a triplet was run as above, so a higher one may be the true one. Only the nearest neighbours are listed, so longer bonds may be left out.", "HSE06 often makes so wide a gap too narrow, by a few tenths of an eV or, in the widest, by over 2 eV, so levels may lie further from one edge or both than is given, and one just inside the true gap may be missed.", "The remaining notes are on the crystal's structure and ground state.", "The crystal's relaxation began in space group Pnnm with 6 atoms in the primitive cell, and ended within 0.03 Å of the higher symmetry of space group P4_2/mnm."]}, "run_times": {"this_property": ["Our DFT code, r²SCAN single point (6 atoms, 160 k-points): 4 s on 4 vCPUs (AMD EPYC).", "Our DFT code, HSE06 single point (6 atoms, 200 k-points): 8 s on 16 vCPUs (AMD EPYC).", "Our DFT code, r²SCAN single point with band energies (6 atoms, 490 k-points, bands at 4 k-points): 6 s on 4 vCPUs (AMD EPYC).", "Our DFT code, r²SCAN DFPT Γ-point phonons, permittivity and Born charges with their ground state (6 atoms, 250 k-points, further k-points of its own for the field's response): 23 s on 4 vCPUs (AMD EPYC).", "pydefect, finite-size charge corrections, 68 runs: 1 to 4 s each on 4 vCPUs, summing to 3.1 min.", "Our DFT code, r²SCAN relaxation of a supercell's atoms, to compare its spins, 2 runs (95 atoms, 1 k-point, 6 steps): 3.6 min and 5.0 min (spin-polarised) on 4 vCPUs (Intel Xeon).", "Our DFT code, HSE06 single point of a supercell, to compare its spins, 2 runs (95 atoms, 1 k-point): 2.9 min and 7.1 min (spin-polarised) on 4 vCPUs (Intel Xeon).", "Its runs, timed or not, include those on the perfect crystal, and the semilocal search for the defect's structures."]}}